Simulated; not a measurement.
{"formula": "Y3Ag2Zn9", "space_group": "Immm", "property": "surface energy and work function", "of": {"face": "(0 1 1)", "terminations": ["Zn, with Zn at 0.58 Å and YAgZn at 1.42 Å beneath it as cut", "Zn, with YAgZn at 0.84 Å beneath it as cut"]}, "method": {"name": "r²SCAN on a slab", "program": "dft", "known_error": "In our r²SCAN tests, work functions were 0.2 eV too low on average and up to 0.7 (37 faces of 16 crystals), and five elements' mean surface energies within 21% of measurement; compounds' are untested."}, "notes": ["The surface stress is rough: in our test on one face of a metal, it went from 0.8 to 1.9 N/m with the mesh and the thickness.", "The cut breaks 23.2 Y–Zn (3.04 to 3.48 Å), 11.6 Zn–Zn (2.62 to 2.70 Å), 5.8 Ag–Zn (2.72 Å), 5.8 Y–Ag (3.16 Å) and 2.9 Ag–Ag (3.23 Å) bonds per nm², for the two new faces together.", "The slab's two sides differ, so its energy and stress are their means, and any pair of numbers is in the order of the terminations.", "The slab is bare and stoichiometric. A learned potential (PET-OMat) chose its cut and starting positions, from which r²SCAN relaxed it, with its middle held. A reconstruction may have been missed, and no other thickness was tried."], "structure": {"cell": {"a": 4.381, "b": 8.708, "c": 13.153}, "sites": [["Y", "2a", 0, 0, 0], ["Y", "4i", 0, 0, 0.2939], ["Ag", "4h", 0, 0.1856, 0.5], ["Zn", "2d", 0.5, 0, 0.5], ["Zn", "8l", 0, 0.2817, 0.1376], ["Zn", "8l", 0, 0.3593, 0.3367]], "relaxed_in": "r²SCAN", "starting_structure": "a calculated one from the Alexandria database", "slab": {"atoms": 28, "thickness_A": 14.5, "surface_cell": {"a": 4.38, "b": 8.19, "gamma": 74.5}}}, "values": {"mean_surface_energy_J_per_m2": 1.26, "work_function_eV": [4.11, 3.74], "mean_tensile_surface_stress_averaged_over_directions_N_per_m": 0.6, "outer_atoms_move_out_from_slab_middle_A": [{"Zn": -0.25}, {"Zn": -0.18}]}, "ground_state": {"method": "r²SCAN", "program": "dft", "energy_above_hull_meV_per_atom": 6, "magnetic_order": "none"}, "notes_on_the_results": {"notes": ["Another cut of this face gives 1.24 J/m²."]}, "run_times": {"this_property": ["The learned potential PET-OMat, first guess at the structure, which DFT may not use (14 atoms): 10 s on 4 vCPUs (AMD EPYC).", "The learned potential PET-OMat, screening and relaxations of candidate slabs, 4 runs (at most 112 atoms): from 40 s (1 face) to 8.1 min (13 faces) on 16 vCPUs, summing to 11 min.", "r²SCAN relaxation in a fixed cell, 5 runs (cell with vacuum): from 44 s (28 atoms, 45 k-points, 4 steps) to 2.3 min (56 atoms, 25 k-points, 4 steps) on 16 vCPUs (Intel Xeon), summing to 6.5 min.", "r²SCAN single point, 9 runs: from 69 s (14 atoms, 1,050 k-points) to 3.5 min (56 atoms, 49 k-points, cell with vacuum) on 16 vCPUs (Intel Xeon), summing to 17 min.", "Together these used 9.2 vCPU-hours.", "These runs were for 5 cuts of its faces together."]}}